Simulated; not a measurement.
{"formula": "LiNbO2", "space_group": "P6_3/mmc", "property": "point defect", "of": {"defect": "Cl on O's site"}, "method": {"name": "DD-RSH-CAM supercell at one k-point, with the atoms held where r²SCAN left them after a search in PBEsol, and corrected for its size, with a higher spin's energy counted from its closed shell's by a second code", "program": "VASP 6.6.1, with our DFT code for the band gap and the permittivities, our DFT code for the energy of a higher spin against its closed shell, and pydefect 0.10.1 for the correction", "known_error": "Seventeen donors' levels were 0.19 eV from measured ones on average, but the six deeper than 0.1 eV were 0.4 off and the worst 1.7. None of those checks against measurement had a state whose energy was counted from its closed shell's by a second code, as one is here."}, "notes": ["Charges from +1 to −3 were calculated, in a supercell of 96 atoms whose images lie 10.1 Å apart. There, at one mean-value k-point, away from Γ, VASP relaxed 16 defect structures with PBEsol, and then, with r²SCAN, the best at each charge that the defect held. A relaxation stops, often at its first step in the second functional, once it is predicted to gain under 4 meV more in the first or 8 meV in the second, and that gain is counted. One that runs out of steps may have up to 50 meV left. The size correction (after Kumagai and Oba) uses a static permittivity of 8.8 to 17.8 by axis.", "A charge more negative than −1 would be unusual for this defect, and isn't counted. Its last electrons may be trapped on the host's atoms beside it.", "The remaining notes are on the crystal's structure and ground state.", "The gap in r²SCAN is typically 20 to 30% too narrow, by our tests."], "caution": "Some of these results are doubtful; see the notes after them.", "structure": {"cell": {"a": 2.903, "c": 10.436}, "sites": [["Li", "2a", 0, 0, 0], ["Nb", "2c", "1/3", "2/3", 0.25], ["O", "4f", "1/3", "2/3", 0.6232]], "relaxed_in": "r²SCAN", "starting_structure": "a measured one from the Crystallography Open Database"}, "values": {"host_band_gap_eV": 2.58, "stable_charges": [1, 0, -1], "further_charges_may_be_stable": true, "transition_levels": [{"charges": "+1/0", "above_valence_band_eV": 1.75, "below_conduction_band_eV": 0.83}, {"charges": "0/-1", "above_valence_band_eV": 2.08, "below_conduction_band_eV": 0.5}]}, "ground_state": {"method": "r²SCAN", "program": "our DFT code", "energy_above_hull_meV_per_atom": 0, "magnetic_order": "none"}, "notes_on_the_results": {"notes": ["VASP then ran DD-RSH-CAM on five of the defect's structures and on the perfect cell, with the atoms held. Those are the states that were stable in r²SCAN or might become so, and the hybrid hasn't tested any other charge. The valence-band top is the perfect cell's highest level, moved by r²SCAN's step from its k-point to the true top, and the gap of 2.6 eV is DD-RSH-CAM's by our DFT code. DD-RSH-CAM's share of exact exchange falls from 100% at short range to 12% at long range, which is the inverse of the crystal's electronic permittivity, and is half way between at 0.3 Å. Where a band edge is made of d levels whose shell isn't full, DD-RSH-CAM's gap can be far too wide: by 1 to 3 eV in the monoxides from MnO to NiO (Liu et al., 2020, J. Phys.: Condens. Matter 32, 015502). In our tests it is 0.7 eV too wide in TiO₂, whose shell is empty, and in LiCoO₂, whose cobalt has no moment, it is 6.5 eV where HSE06 gives 4.2.", "As the Fermi level rises through the gap, the defect's charge seems to go from +1 to 0, then −1, then −2. (+1/0) lies 1.75 eV above the valence-band top and 0.83 eV below the conduction-band bottom. (0/−1) lies 2.08 eV above the valence-band top and 0.50 eV below the conduction-band bottom. (−1/−2) isn't settled, and came out 2.57 eV above the valence-band top and 0.01 eV below the conduction-band bottom.", "At a charge of +1, it has 3 Li at 2.24 Å and 3 Nb at 2.45 Å, where O had 3 Li at 2.11 Å and 3 Nb at 2.14 Å, and lies 0.3 Å off the site. At a charge of 0, with one unpaired electron and 55% of the atoms' spin on two Nb, it has 3 Li at 2.23 Å and 3 Nb at 2.45 to 2.50 Å, where O had 3 Li at 2.11 Å and 3 Nb at 2.14 Å, and lies 0.4 Å off the site. At a charge of −1, with two unpaired electrons and 62% of the atoms' spin on three Nb, it has 3 Li at 2.21 Å and 3 Nb at 2.50 Å, where O had 3 Li at 2.11 Å and 3 Nb at 2.14 Å, and lies 0.4 Å off the site. At a charge of −2, with one unpaired electron and 59% of the atoms' spin on two Nb, it has 3 Li at 2.21 Å and 3 Nb at 2.52 Å, where O had 3 Li at 2.11 Å and 3 Nb at 2.14 Å, and lies 0.4 Å off the site.", "Where a closed shell's last filled and first empty orbitals lay close in energy and were at least partly localised, our DFT code relaxed it in r²SCAN both without spin and as a triplet. For the charge of −1, where they lay 0.21 eV apart, the triplet was then relaxed in VASP too, and there it lies 0.07 eV lower than the closed shell, and so takes its place. So the spin at −1 is unsure in r²SCAN. Our DFT code then ran DD-RSH-CAM on both spins, each held at its own structure in r²SCAN. The higher spin's energy is VASP's for the closed shell plus our DFT code's difference, and its atoms' spins are our DFT code's, by Hirshfeld's partition. In DD-RSH-CAM the triplet at −1 is 0.12 eV lower than the closed shell, and takes its place. That is too near for DD-RSH-CAM to settle the spin. No state with opposed spins and no net moment was sought.", "That near the conduction-band bottom, and at so high a charge, (−1/−2) may not lie in the gap at all, given the error of the correction for the cell's size.", "Each charge's spin was chosen in PBEsol, unless a triplet was run as above, and at a k-point that splits degenerate levels, so a higher one may be the true one. Only the nearest neighbours are listed, so longer bonds may be left out."]}, "run_times": {"this_property": ["Our DFT code, r²SCAN DFPT permittivity and Born charges with their ground state (8 atoms, 243 k-points, 400-point k-mesh for the field's response in a reduced basis): 2.2 min on 4 vCPUs (Intel Xeon).", "Our DFT code, RPA@r²SCAN dielectric matrix at one q-point with its ground state (8 atoms, 9 k-points, 684 empty bands, 150 eV screening cutoff): 5 s on 4 vCPUs (AMD EPYC).", "Our DFT code, DD-RSH-CAM single point (8 atoms, 192 k-points): 10 s on 16 vCPUs (AMD EPYC).", "Our DFT code, DD-RSH-CAM's screened stand-in single point with band energies (8 atoms, 192 k-points, bands at 2 k-points): 25 s on 16 vCPUs (AMD EPYC).", "Our DFT code, r²SCAN single point (8 atoms, 192 k-points): 3 s on 4 vCPUs (Intel Xeon).", "Our DFT code, HSE06 single point with band energies (8 atoms, 192 k-points, bands at 2 k-points): 14 s on 16 vCPUs (AMD EPYC).", "Our DFT code, r²SCAN single point with band energies (8 atoms, 300 k-points, bands at 4 k-points): 3 s on 4 vCPUs (Intel Xeon).", "Our DFT code, r²SCAN DFPT Γ-point phonons, permittivity and Born charges with their ground state (8 atoms, 243 k-points, 400-point k-mesh for the field's response in a reduced basis): 27 s on 16 vCPUs (AMD EPYC).", "pydefect, finite-size charge corrections, 25 runs: 2 to 4 s each on 4 vCPUs, summing to 55 s.", "Our DFT code, r²SCAN relaxation of a supercell's atoms, to compare its spins, 2 runs (96 atoms, 1 k-point): 57 s (2 steps) and 3.2 min (spin-polarised, 3 steps) on 4 vCPUs (Intel Xeon).", "Our DFT code, DD-RSH-CAM single point of a supercell, to compare its spins, 2 runs (96 atoms, 1 k-point): 2.6 min and 5.7 min (spin-polarised) on 4 vCPUs (Intel Xeon).", "Its runs, timed or not, include those on the perfect crystal, and the semilocal search for the defect's structures."]}}